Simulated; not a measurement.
{"film": "amorphous In–Zn oxide (In:Zn = 1:1)", "defect": "one H in an oxygen vacancy", "series": "Single H atoms in oxygen vacancies in amorphous In–Zn oxide (In:Zn = 1:1), from site to site", "method": "Plane-wave PAW DFT in our DFT code, at the one k-point (¼, ¼, ¼) and at the film's own fixed lattice. r²SCAN found the structures, with the middle of a smooth cutoff at 330 eV in the searches and then at 540 eV. HSE06, DD-PBE0 and HISS are single points at those structures, at 510 eV. DD-PBE0 has 1/ε∞ = 0.248 of exact exchange, by the film's calculated ε∞, and HISS is a double range-separated hybrid. An even number of electrons was relaxed without spin, and then tested for a lower magnetic state in r²SCAN, but in the hybrids only at saddles with a narrow gap. \"HSE06, relaxed\" is no single point, but has each structure converged again in HSE06. At each charge DFT relaxed starting structures about the site, and for a full shell that stayed there a learned potential proposed more. The lowest form at the site was taken, which needn't be the lowest in the cell. Where hops were searched, it then settled, step by step, into any lower minimum that it reaches with its electrons kept, either over less than 0.2 eV or, if that minimum is no hop away, by a way no higher than its lowest hop. Values are for the settled form unless they say otherwise. Only forms with the H on metal were searched, and a hydroxyl beside trapped electrons may lie lower. Further electrons count as the defect's if a metal within 4.2 Å of the H has a good share of them, so their trap may be a new bond beside it. Some starts at −1 moved metals or an O by 1 to 3 Å to make room for one, and how fast such a form arises is unknown. The learned potential followed up only the first round of those starts, and only where that gave a new or lower form. A formation energy has the Fermi level at the conduction edge, counts O from ½O₂ and H from ½H₂ at rest, and has Kumagai and Oba's correction for a charge's images. A level (q/q′) is the Fermi level at which those charges tie. Levels are counted from the same method's conduction edge in the perfect cell, with its atoms at rest, so a negative one is in the gap and a positive one in the band. That edge is at Γ, from a 2×2×2 mesh. Electrons that spread over more than a quarter of the atoms are the band's, and give no value. Atoms' shares and charges, lengths and harmonic wavenumbers are r²SCAN's. A free energy adds the ideal gas and three modes for each atom that comes or goes, and no other change in the film's vibrations or edges. To see whether the glass itself had relaxed, each full shell's form was undone, with any missing O put back in the best of up to 25 holes. A form one hop away wasn't, and may include such a gain. It's the end of one of the lowest few hops, and others may end lower. In, Ga and Zn count as bonded to O within 2.65, 2.35 and 2.5 Å, and to H within 2.45, 2.2 and 2.25. A bond to O is broken or made if it passes that by 0.15 Å on both sides. Coordinates are in Å from the O, the vacant site, the H or the middle of two H.", "film's_making": "The film is modelled by 7 cubic, periodic and stoichiometric cells of 162 atoms, with no surface and no hydrogen of their own. A learned potential cooled each from a melt, at 10 K/ps from 1,900 to 700 K, at no pressure. 5 more of this film's cells were dropped for beginning to crystallise. r²SCAN relaxed the cells to zero pressure, though a cube keeps a shear stress of about 1 GPa, and aged them: it put a vacancy (neutral, and +2) or a proton at each O, or a hydride beside each metal atom, relaxed, undid that and relaxed again, and kept any form that was over 0.04 eV lower with no O–O or metal–metal bond. A wider search can still find lower ones. A sputtered or ALD film isn't made so, and its structure may differ.", "known_errors": "At 34 sites r²SCAN's search was repeated with twice the effort and another seed. Of their 60 forms, 49 kept their energy within 0.05 eV. Seven came out lower, by up to 0.4 eV (about 30% of r²SCAN's gap), and four higher, by up to 0.75. Forms in five compositions were relaxed again in cells eight times as large, in r²SCAN at the lower cutoff and with no new search. Some bare vacancies then gave their electrons to the band, and fell by 0.4 to 1.5 eV (30% of r²SCAN's gap or more), so the small cell can hold forms that a film wouldn't. They were all three neutral ones whose filled level lay within 0.3 eV of the conduction edge, three of 13 from there to 0.7, and seven of nine at +1 within 0.6, but none of 13 deeper forms. With electrons kept at the defect, 39 levels moved by 0.05 eV (root mean square; 4% of that gap), and 81 formation energies by 0.06, but 20 others, in which more than five atoms move over 0.5 Å, by 0.18 (15%). At the same structures, 16 r²SCAN levels differed in VASP by 0.04 eV, and 40 formation energies by 0.07 (root mean squares; 3 and 5% of the gap). From each method's conduction edge, 29 levels lay on average 0.57 eV higher in r²SCAN than in the RPA with G₀W₀'s edge, and 0.40 higher in HSE06 (19 and 14% of G₀W₀'s gap). DD-PBE0's and HISS's differed from the RPA's by 2 and 5% of it (root mean squares), though their gaps are 17% wider. Those tests were made before starts that rearrange the film were added at −1. With about twice the starts, that form's energy then stayed within 0.05 eV at 11 of 16 sites, fell at two, by up to 0.7 eV (about half of r²SCAN's gap), and rose at three, by up to 0.5. In cells eight times as large, 20 forms with two electrons trapped beside one H were relaxed again too. Five of the nine whose filled level lay over r²SCAN's conduction edge or within 0.3 eV of it gave them to the band, but none of 11 deeper ones. With their electrons kept, their levels moved by 0.05 eV (root mean square; 3% of r²SCAN's gap). ", "lab_check": "We found no measured thermodynamic level or formation energy of this defect in an amorphous film, so those and their trends with composition are unchecked. In crystalline ZnO, r²SCAN makes H on an O site a shallow donor, as is observed. Five of hydrogen's harmonic wavenumbers in crystalline ZnO and In₂O₃ were 5.3% from measured ones in r²SCAN (root mean square, with the stretches' anharmonicity taken out), which just misses our bar of 5%. This defect's two were 8% low and 5% high. HSE06's gap of amorphous InGaZnO₄ is 21% under measured ones, and DD-PBE0's and HISS's are 8 to 9% over.", "cell": {"atoms": "In36 Zn36 O90", "side_Å": 12.77, "film's_density_g/cm³": 6.32}, "site": "cell 2, site 93 (InZn3), an O that was chosen at random, apart from its cell's others", "that_O_in_the_perfect_film": {"its_metals_(and_how_many_O_each_has)": "Zn at 1.93 Å (4 O), Zn at 1.95 Å (4 O), In at 2.05 Å (5 O), Zn at 2.18 Å (5 O)", "Bader_charge_e": -1.27, "electron's_potential_energy_over_the_mean_at_O_eV": -0.06, "atoms_within_3.5_Å_xyz": "O 0.00 0.00 0.00; Zn 0.93 1.68 0.18; Zn -1.45 0.18 -1.30; In 1.32 -1.54 -0.32; Zn -1.42 -1.11 1.22; O -1.91 -1.69 -0.86; O 0.18 -2.35 1.63; O -0.69 2.74 0.86; O -2.82 0.39 0.94; O 2.27 1.70 -1.39; Zn 1.26 0.78 -2.85; O 2.90 -1.17 0.89; O -0.65 0.53 -3.15; O 2.08 1.82 1.75; O 1.93 -1.07 -2.44; Zn -1.96 1.73 2.11; O -2.61 1.69 -1.57"}, "cell's_gap_eV": {"r²SCAN": 0.89, "HSE06": 2.0, "DD-PBE0": 2.66, "HISS": 2.88, "HSE06, relaxed": 2.04}, "calculated_static_permittivity_in_the_correction": 14.6, "charges": [{"charge": "+1", "starting_structures": "28", "hydrogen_is": "H on metal", "hydrogen": [{"nearest_O_Å": 2.826, "its_metals": "Zn at 1.88 Å (4 O), In at 1.90 Å (4 O), Zn at 1.93 Å (4 O)", "Bader_charge_e": -0.46}], "from_the_chosen_site_Å": 0.38, "film's_change": {"furthest_move": "Zn by 0.80 Å", "move_over_0.5_Å": "1 Zn", "bonds_broken": "2 Zn–O", "bonds_made": "2 Zn–O"}, "atoms_within_3.5_Å_xyz": "H 0.00 0.00 0.00; Zn -1.69 0.04 -0.81; In 1.00 -1.61 -0.05; Zn 0.81 1.73 0.32; O -2.03 -1.82 -0.75; O 2.09 1.49 -1.21; O -0.88 2.53 1.12; Zn 1.05 0.59 -2.65; O -0.87 0.35 -2.78; O 1.70 -1.24 -2.17; Zn -1.61 -1.12 2.30; O -0.06 -2.37 1.94; O 1.82 1.56 1.96; O -2.88 0.15 1.23; O 2.61 -1.36 1.15; O -2.78 1.55 -1.22", "H's_wavenumbers_cm⁻¹": [1226, 941, 656], "formation_energy_eV": {"r²SCAN": 2.57, "HSE06": 2.57, "DD-PBE0": 2.88, "HISS": 3.17, "HSE06, relaxed": 2.61}, "of_which_the_images'_correction_in_r²SCAN_eV": 0.1, "a_lower_form_one_hop_away": {"hop": "from H on metal to a hydroxyl", "barrier_in_r²SCAN_eV": 1.14, "formation_energy_eV": {"r²SCAN": 2.17, "HSE06": 2.09, "DD-PBE0": 2.39, "HISS": 2.74, "HSE06, relaxed": 2.1}}, "to_add_for_a_free_energy_eV": {"for its O, against 0.2 bar of O₂": {"100 °C": -0.4}, "for its H, against 0.05 bar of H₂": {"100 °C": 0.29, "250 °C": 0.41}, "note": "Those two gases can't be in equilibrium together. In H₂, water sets a far lower potential for O, which wasn't calculated."}}, {"charge": "0", "starting_structures": "5, of which 5 gave electrons to the conduction band", "no_form": "r²SCAN found none here, and the hybrids weren't tried."}, {"charge": "−1", "starting_structures": "71, of which 45 gave electrons to the conduction band, 6 went to another place or bonding and 4 trapped their charge elsewhere in the film", "hydrogen_is": "H on metal", "hydrogen": [{"nearest_O_Å": 2.821, "its_metals": "Zn at 1.71 Å (3 O), Zn at 1.74 Å (4 O), In at 2.35 Å (3 O)", "Bader_charge_e": -0.49}], "trapped_electrons": {"of_the_highest_filled_level": "In with 3 O has 20% (and gains 0.72 e), In with 5 O has 10% (and gains 0.32 e)", "closest_of_those_metals": "In–In at 2.82 Å, against 3.28 in the perfect film"}, "from_the_chosen_site_Å": 0.49, "film's_change": {"furthest_move": "O by 1.40 Å", "move_over_0.5_Å": "2 O", "bonds_broken": "1 In–O and 1 Zn–O", "bonds_made": "2 In–O and 1 Zn–O"}, "atoms_within_3.5_Å_xyz": "H 0.00 0.00 0.00; Zn -1.47 -0.04 -0.87; Zn 0.80 1.50 0.38; In 1.03 -2.11 -0.13; O 2.16 1.38 -1.17; O -0.93 2.39 1.21; O -2.11 -1.84 -0.50; Zn 1.13 0.47 -2.62; Zn -1.80 -1.69 1.57; O -0.81 0.24 -2.81; O 1.83 1.48 2.03; O 2.54 -1.46 1.08; O 1.81 -1.34 -2.29; O -2.97 0.00 1.31; O -2.73 1.38 -1.18; O -0.09 -2.67 1.95", "H's_wavenumbers_cm⁻¹": [1400, 921, 613], "trapped_electrons'_Kohn–Sham_level_eV": {"r²SCAN": -0.02, "HSE06": -0.57, "DD-PBE0": -1.2, "HISS": -1.04, "HSE06, relaxed": -0.71}, "formation_energy_eV": {"r²SCAN": 4.4, "HSE06": 3.98, "DD-PBE0": 3.7, "HISS": 3.96, "HSE06, relaxed": 3.94}, "of_which_the_images'_correction_in_r²SCAN_eV": 0.05, "to_add_for_a_free_energy_eV": {"for its O, against 0.2 bar of O₂": {"100 °C": -0.4}, "for its H, against 0.05 bar of H₂": {"100 °C": 0.3}, "note": "Those two gases can't be in equilibrium together. In H₂, water sets a far lower potential for O, which wasn't calculated."}}], "level_(+1/−1)_from_the_conduction_edge_eV": {"r²SCAN": 0.91, "HSE06": 0.7, "DD-PBE0": 0.41, "HISS": 0.4, "HSE06, relaxed": 0.67}, "that_level_with_the_lower_forms_one_hop_away_eV": {"r²SCAN": 1.11, "HSE06": 0.95, "DD-PBE0": 0.66, "HISS": 0.61, "HSE06, relaxed": 0.92}, "stable_charge_at_the_conduction_edge,_before_any_hop": {"r²SCAN": "+1", "HSE06": "+1", "DD-PBE0": "+1", "HISS": "+1", "HSE06, relaxed": "+1"}, "those_methods_agree_on_it": true, "formation_energy_of_this_site's_vacancy_with_no_H,_before_any_settling_elsewhere,_by_charge_eV": {"+2": {"r²SCAN": 2.35, "HSE06": 2.45, "DD-PBE0": 3.06, "HISS": 3.44, "HSE06, relaxed": 2.53}, "0": {"r²SCAN": 3.1, "HSE06": 2.88, "DD-PBE0": 2.89, "HISS": 3.3, "HSE06, relaxed": 2.88}}, "energy_of_filling_it_from_H₂,_for_each_H,_with_electrons_at_the_conduction_edge_eV": {"from charge 0 to +1": {"r²SCAN": -0.53, "HSE06": -0.31, "DD-PBE0": -0.02, "HISS": -0.14, "HSE06, relaxed": -0.27}, "from charge +2 to +1": {"r²SCAN": 0.22, "HSE06": 0.12, "DD-PBE0": -0.19, "HISS": -0.28, "HSE06, relaxed": 0.09}}, "notes": ["At charge −1, in r²SCAN, the highest filled level lies over the conduction edge or within 0.3 eV of it, so in a larger cell the band may take its electrons."], "note_on_the_runs": "A run of rough relaxations has up to four, with the time of all and the steps of the longest.", "run_times": ["rough r²SCAN relaxations of a search, in our DFT code, 14 runs (162 atoms): 50 to 306 s each on 8 vCPUs (AMD EPYC).", "relaxations with a learned potential, and not DFT, 2 runs (162 atoms): 6 to 9 s each on one shared H100.", "rough r²SCAN relaxations of a search, in our DFT code, 21 runs (162 atoms): 127 to 1,370 s each on 4 vCPUs (AMD EPYC, Intel Xeon).", "r²SCAN relaxation and single point, in our DFT code, 5 runs (162 atoms): 192 to 648 s each on 8 vCPUs (AMD EPYC, Intel Xeon).", "single points in HSE06, DD-PBE0, HISS, with the search for lower states, in our DFT code, 2 runs (162 atoms): 42 to 70 s each on one H200.", "HSE06 relaxation and single point, in our DFT code, 2 runs (162 atoms): 20 to 29 s each on one H200.", "r²SCAN force constants by finite differences, in our DFT code, 3 runs (162 atoms): 231 to 516 s each on 8 vCPUs (AMD EPYC, Intel Xeon).", "single points in HSE06, DD-PBE0, HISS, with the search for lower states, in our DFT code (162 atoms): 55 s on one H100.", "HSE06 relaxation and single point, in our DFT code (162 atoms): 25 s on one H100.", "the molecule O₂ in each method, in our DFT code (2 atoms): 44 s on one H200.", "the molecule H₂ in each method, in our DFT code (2 atoms): 56 s on one H200.", "single points in r²SCAN, HSE06, DD-PBE0, HISS, with the search for lower states, in our DFT code (162 atoms): 122 s on one H200.", "single points in HSE06, with the search for lower states, in our DFT code (162 atoms): 38 s on one H200."]}